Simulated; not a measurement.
{"formula": "LuCu4Al8", "space_group": "I4/mmm", "property": "Bader charges", "method": {"name": "r²SCAN, with Bader's analysis of the density", "program": "our DFT code", "known_error": "In our tests on over 100 crystals, our DFT code's and VASP's mean charges of an element differed by 0.01 e in the median, and by about 0.3 e at most, in perchlorates, where our DFT code's match a calculation with all the electrons."}, "notes": ["Sites are numbered by element in the order of the structure's list, and are given only where an element's atoms differ by 0.05 e or more.", "A Bader charge is not an oxidation state: in a salt it's usually smaller, and in an alloy it also counts how the atoms share the space.", "Our own script averages the atoms' charges, and gives any maximum of the density on a bond between two like atoms of a non-metal or metalloid to those atoms.", "Electrons between the atoms, as in an electride, count as an atom's unless the density has a maximum there."], "structure": {"cell": {"a": 8.71, "c": 5.062}, "sites": [["Lu", "2a", 0, 0, 0], ["Cu", "8f", 0.25, 0.25, 0.25], ["Al", "8i", 0.3475, 0, 0], ["Al", "8j", 0.2824, 0.5, 0]], "relaxed_in": "r²SCAN", "starting_structure": "a calculated one from the Materials Project"}, "values": {"mean_charges_e": {"Lu": 1.45, "Cu": -1.55, "Al": 0.6}, "charges_of_unlike_sites_e": {"Al1": 0.51, "Al2": 0.68}, "mean_basin_volumes_Å3": {"Lu": 15.4, "Cu": 18.5, "Al": 12.8}}, "ground_state": {"method": "r²SCAN", "program": "our DFT code", "energy_above_hull_meV_per_atom": 3, "magnetic_order": "none"}, "run_times": {"this_property": ["Our DFT code, r²SCAN single point with Bader charges (13 atoms, 500 k-points): 43 s on 4 vCPUs (AMD EPYC)."]}}